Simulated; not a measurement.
{"formula": "Cu5Si", "space_group": "P-62m", "property": "orbital make-up of the electronic states", "method": {"name": "r²SCAN, with Löwdin's projections of the states", "program": "our DFT code", "known_error": "In our tests on 61 crystals, our DFT code and VASP agreed within 0.05 eV on a centre and 1 point on a share nine times in ten, but another choice of orbitals often changes a share by 10 to 60% of itself, and typically moves a centre by 0.1 eV, or by 0.3 for an early metal's d and 0.7 for a metal's p."}, "notes": ["Our DFT code projects the states on free atoms' orbitals, made orthogonal by Löwdin's method, and our own script averages over energy, so counts and shares are approximate.", "A shell's centre is the mean energy of the middle 80% of its filled states, over all its element's atoms, and its marks are the means around their 10% and 90% points. Its count includes its share of the bonds, so a formally empty shell has one too.", "Energies are from the Fermi level, and states are counted down to −12 eV, or −17 for Si 3p. A shell may have gaps between its marks, so its centre is a mean and needn't be a level. Weight in a distant band can pull a mark far out, and the centre too.", "Densities of states are of both spins, and are converged to about 5%, except beside narrow peaks and in dips. Those at the Fermi level are averaged over about 0.1 eV, so beside a steep edge they take in its tail."], "caution": "Some of these results are doubtful; see the notes after them.", "values": {"filled_shells": {"Cu 3d": {"electrons_per_atom": 9.8, "centre_eV": -3.48, "lower_mark_eV": -5.1, "upper_mark_eV": -2.2}, "Si 3p": {"electrons_per_atom": 3.5, "centre_eV": -4.65, "lower_mark_eV": -7.6, "upper_mark_eV": -0.8}}, "states_at_the_fermi_level_per_eV_per_atom": 0.31, "mean_states_per_eV_per_atom_in_ranges_from_the_fermi_level": {"−1.5 to 0 eV": 0.33, "−0.3 to 0 eV": 0.31, "0 to 0.3 eV": 0.3, "0 to 1.5 eV": 0.23}, "shares_at_the_fermi_level_percent": {"Cu 3d": 29, "Si 3p": 22, "the rest": 49}, "states_at_the_fermi_level_per_eV_per_atom_of_its_element": {"Cu 3d": 0.11, "Si 3p": 0.42}}, "structure": {"cell": {"a": 4.401, "c": 4.119}, "sites": [["Cu", "2c", "1/3", "2/3", 0], ["Cu", "3g", 0.3264, 0, 0.5], ["Si", "1a", 0, 0, 0]], "relaxed_in": "r²SCAN", "starting_structure": "a calculated one from the Alexandria database"}, "ground_state": {"method": "r²SCAN", "program": "our DFT code", "energy_above_hull_meV_per_atom": 15, "magnetic_order": "none"}, "notes_on_the_results": {"notes": ["Within 1.5 eV of the Fermi level the density of states, per eV and atom and averaged over about 0.1 eV, is highest (0.48) at the lower end of that range. Within 1.5 eV of the Fermi level it is lowest (0.12) at +1.45 eV.", "The rest of the states lies in shells that aren't named, such as most elements' outer s, or in no orbital, as between the atoms. At the Fermi level it is so large that the named shells are a poor description. Most metals' empty p shells aren't projected on, so their neighbours' counts and shares take in part of that weight."]}, "run_times": {"this_property": ["Our DFT code, r²SCAN single point with density of states (6 atoms, 9×9×9 k-mesh, 4,624-point k-mesh for the density of states): 27 s on 4 vCPUs (AMD EPYC)."]}}